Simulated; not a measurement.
{"formula": "Rb2LiGa3F12", "space_group": "R-3m", "property": "effective masses", "method": {"name": "r²SCAN without spin–orbit coupling or phonons, as the bare bands' conductivity masses, averaged over each edge's carriers at 300 K", "program": "The DFT code and BoltzTraP2 26.3.1", "known_error": "We have no test on bands as narrow as its holes', whose masses depend strongly on the functional, and whose real carriers often hop as small polarons, while in our tests the electrons' masses of 12 semiconductors were 8% off HSE06's."}, "notes": ["A carrier's mass is the harmonic mean over directions.", "The distance to the next band is the least at one k-point, among the states within 0.1 eV of the edge.", "Coordinates of k are in the reciprocal axes of the conventional cell.", "The remaining notes are on the crystal's structure and ground state.", "The gap of a halide in r²SCAN is typically 25 to 35% too narrow, by our tests."], "caution": "The crystal's structure or ground state is in some doubt; see the notes after the results.", "structure": {"cell": {"a": 7.212, "c": 17.223}, "sites": [["Rb", "6c", 0, 0, 0.3657], ["Li", "3a", 0, 0, 0], ["Ga", "9d", 0.5, 0, 0.5], ["F", "18h", 0.1292, 0.8708, 0.1877], ["F", "18h", 0.1355, 0.8645, 0.9366]], "relaxed_in": "r²SCAN", "starting_structure": "a calculated one from the Alexandria database"}, "values": {"electron_mass_mₑ": 0.57, "electron_masses_by_direction_mₑ": {"in the ab plane": 0.56, "along c": 0.6}, "electron_density_of_states_mass_mₑ": 0.56, "effective_density_of_conduction_states_at_300_K_per_cm3": 1.1e+19, "conduction_bottom_at": "Γ", "distance_to_the_next_conduction_band_eV": 3.35, "hole_mass_mₑ": 9.9, "hole_masses_by_direction_mₑ": {"in the ab plane": 14, "along c": 6.1}, "hole_density_of_states_mass_mₑ": 16, "effective_density_of_valence_states_at_300_K_per_cm3": 1.7e+21, "valence_top_at": "near k = (0.28, 0, 1.28)", "distance_to_the_next_valence_band_eV": 0.0}, "ground_state": {"method": "r²SCAN", "program": "dft", "energy_above_hull_meV_per_atom": 8, "magnetic_order": "none"}, "notes_on_the_results": {"notes": ["The remaining notes are on the crystal's structure and ground state.", "The crystal lies 8 meV per atom above another structure of this formula, one built by analogy with a form of Rb₂LiMn₃F₁₂, in space group P-1."]}, "run_times": {"this_property": ["r²SCAN single point with band energies, 2 runs (18 atoms, 50 k-points): 7 s (bands at 1 k-point) and 13 s (bands at 32 k-points) on 4 vCPUs (AMD EPYC).", "r²SCAN single point with band energies, 4 runs (18 atoms, 50 k-points): from 12 s (bands at 104 k-points) to 22 s (bands at 320 k-points) on 16 vCPUs (AMD EPYC), summing to 68 s.", "BoltzTraP2, band interpolation and Boltzmann transport (18 atoms, 10 bands, 288 irreducible k-points): 7 s on 4 vCPUs (Intel Xeon).", "Together these used 20 vCPU-minutes."]}}